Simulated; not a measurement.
{"material": "amorphous SiO₂/largely crystalline HfO₂ with an oxide layer of 75% Ti and 25% Y", "family": "dipole layers between amorphous silica and largely crystalline hafnia", "design": {"dopant": "Ti", "codopant": "Y", "share": 25}, "added_cations_1e14_per_cm2": {"Ti": 5.44, "Y": 1.81}, "method": "Learned potentials made this structure. NEP89 quenched the two films, and PET-MAD relaxed them, and then, with every mass set to 25 u, melted the middle of the stack at 5000 K, held it at 3200 K for 4.5 ps, cooled it to 1400 K in 9 ps and then to 100 K, and relaxed it. r²SCAN at 500 eV (PAW, Γ point, dipole correction) then relaxed it for up to 12 steps, towards 0.12 eV/Å. Atoms tagged 0 stayed where the potentials put them, and those tagged 2 moved as one body. The undoped stacks' and crystalline oxides' values were calculated beforehand in the DFT code, with the same PAW files. A threshold shift is the vacuum step of a blank, which is the same stack with a layer of HfO₂, less this stack's.", "check_against_measurements": "This method missed its check: for six elements, differences between mean shifts were 0.32 V off, where 0.25 was allowed and predicting no change gives 0.44. That supports a large change's direction, and not its size. The other quantities are unchecked. Measured with Ti alone, in other stacks: about +0.25 V for 1 nm of its oxide (Maeng et al., Applied Physics Letters 96, 082905, 2010). Measured with Y alone, in other stacks: −0.14 V for 0.1 nm of its oxide, and −0.22 V for 0.7 nm (Zheng et al., IEEE Transactions on Electron Devices, 2022).", "limits": "There is no silicon channel, gate metal or fixed charge, and the layer was put at the interface by hand. The potentials have no explicit long-range electrostatics. PET-MAD's energies favour large dipoles more than r²SCAN's do, so it probably exaggerates differences between layers. The slab's free faces can set its gap. The melt's height is fixed by an assumed volume for each oxide, which the added thickness mostly repeats.", "note": "This is one small glass. Its step scatters from glass to glass by 0.6 to 1.2 V, depending on the layer, so only the mean of many is a prediction. A state's shares are as the DFT code divides it among the atoms, and another division would give other shares.", "zero_of_the_shifts": "The blank only adds HfO₂ to HfO₂, which should shift nothing, yet its vacuum step lies 0.26 ± 0.05 V from that of the stack with no layer, for an unknown cause. So the zero of these shifts is unsure by about that much, and those from the blank were mostly more negative than the measured ones. This layer's mean shift is negative from the blank and positive from the stack with no layer, so the calculation doesn't show which way it moves a threshold.", "threshold_shift_of_all_cells_V": {"mean": -0.105, "standard_error": 0.063, "cells": 127, "mean_from_the_stack_with_no_layer": 0.158}, "r2SCAN": {"vacuum_step_hafnia_less_silica_eV": -1.211, "slab_gap_eV": 3.371, "highest_filled_state_shares": {"O": 0.95, "Si": 0.0, "Hf": 0.04, "Ti": 0.01, "Y": 0.0}, "lowest_empty_state_shares": {"O": 0.2, "Si": 0.01, "Hf": 0.02, "Ti": 0.77, "Y": 0.0}, "threshold_shift_V": -0.055, "largest_force_left_eV_per_angstrom": 0.078, "dopants": {"Ti": {"effective_coordination_number": 4.42, "oxygen_bond_angstrom": 1.873, "share_of_its_oxygens_on_Si": 0.46, "share_of_its_oxygens_on_Hf": 0.54}, "Y": {"effective_coordination_number": 5.81, "oxygen_bond_angstrom": 2.283, "share_of_its_oxygens_on_Si": 0.75, "share_of_its_oxygens_on_Hf": 0.42}}, "Si_O_Si_bridges": 39, "oxygens_on_one_Si": 18, "O_O_bonds": 0}, "structure_from_the_learned_potentials": {"cell_angstrom": [10.5, 10.5, 29.0], "elements": "O O Si O O O O O O Si Si O Si Si Si O O O Si O O O Si O O O Si Si O O Si O O O Si O Si O O Si O O O O O Si O Si O Si Si O O Si Si Si O O O O O Si O O O O Si Si O O O O Hf O O Hf Hf O O Hf O O O Hf O O O O O O O O O Hf O O O Hf Hf O O Hf O Hf O O Hf O Hf O Hf O O O Hf O Hf Hf O O O O O Hf Hf O Hf Hf Hf Hf O O O O O O Hf O O O O Hf O O Ti O O Ti O O Y O O O Ti Ti Y O O Ti O O Ti O O O O", "tags": "01111011100000101111101111100001011011100010001001100011011011101101010121122121111122211211222211222111122221212111122222112112111111221122222211111111111111111111111", "positions_angstrom": [[4.499, 5.243, 8.12], [1.98, 2.96, 9.901], [7.016, 5.854, 11.678], [6.694, 9.035, 14.233], [3.465, 9.542, 9.813], [5.368, 9.921, 7.95], [7.005, 4.696, 12.787], [9.094, 0.335, 10.264], [8.513, 6.054, 11.103], [0.792, 3.009, 8.771], [7.914, 2.068, 6.496], [8.447, 5.785, 8.63], [2.76, 0.124, 5.756], [0.438, 2.083, 5.986], [8.959, 6.802, 9.731], [2.792, 8.955, 5.342], [0.007, 4.989, 17.947], [0.065, 6.932, 9.754], [0.696, 6.12, 16.965], [7.537, 9.547, 11.944], [8.328, 8.313, 9.673], [0.823, 3.657, 5.601], [3.356, 9.005, 11.369], [5.937, 1.005, 9.976], [9.936, 8.678, 11.737], [7.712, 2.571, 10.956], [2.368, 4.072, 11.046], [3.788, 9.513, 8.143], [1.086, 4.467, 8.052], [6.609, 2.054, 5.491], [2.963, 7.455, 6.173], [4.896, 8.894, 11.942], [4.731, 3.863, 5.866], [5.571, 3.505, 9.781], [4.9, 4.956, 9.667], [4.02, 1.155, 5.337], [9.837, 5.597, 14.294], [9.72, 4.009, 14.187], [3.539, 5.034, 10.489], [8.201, 5.135, 7.173], [9.337, 1.757, 5.743], [6.716, 5.608, 6.604], [9.706, 1.814, 12.334], [8.079, 3.522, 7.2], [2.84, 0.066, 7.375], [6.01, 0.874, 8.366], [5.973, 5.926, 10.424], [5.057, 2.26, 6.024], [9.622, 5.495, 6.402], [9.157, 1.88, 10.792], [6.12, 2.404, 10.815], [3.342, 8.028, 7.65], [1.396, 0.926, 5.296], [5.08, 5.308, 6.591], [2.251, 9.168, 14.128], [6.303, 8.735, 12.687], [7.493, 1.018, 7.687], [2.894, 3.38, 12.406], [2.656, 9.797, 12.658], [1.676, 6.366, 6.19], [2.239, 5.662, 17.253], [4.258, 3.15, 13.283], [9.966, 2.768, 9.699], [4.261, 6.503, 5.793], [2.41, 7.661, 11.338], [6.74, 7.175, 12.589], [0.707, 5.04, 6.54], [8.768, 9.368, 10.848], [0.707, 1.94, 7.568], [10.35, 6.566, 13.107], [5.08, 1.998, 7.636], [5.359, 2.523, 12.22], [9.058, 4.734, 22.165], [5.408, 10.309, 20.026], [7.28, 7.87, 17.735], [3.807, 2.148, 23.271], [7.307, 2.149, 23.273], [2.41, 2.63, 16.64], [5.556, 6.097, 23.646], [3.803, 9.047, 19.102], [0.234, 10.277, 17.799], [4.317, 8.466, 17.219], [2.364, 10.244, 15.423], [9.022, 8.962, 18.107], [0.303, 8.871, 21.889], [9.06, 3.292, 23.695], [3.806, 8.87, 21.886], [5.822, 2.398, 19.616], [7.79, 1.722, 14.87], [3.811, 6.149, 21.687], [4.821, 5.64, 17.604], [0.027, 2.523, 18.16], [7.301, 8.869, 21.888], [9.051, 9.983, 22.172], [7.305, 6.15, 21.687], [9.052, 0.849, 23.645], [3.674, 0.49, 18.143], [0.245, 6.383, 19.664], [5.554, 9.987, 22.175], [7.311, 3.62, 21.879], [2.056, 3.29, 23.689], [0.386, 0.942, 19.542], [7.598, 5.004, 18.433], [3.701, 1.226, 16.117], [9.408, 4.872, 20.115], [0.307, 6.151, 21.686], [5.559, 4.737, 22.164], [5.556, 0.852, 23.652], [0.304, 7.394, 23.275], [8.978, 7.48, 19.639], [3.805, 7.395, 23.275], [2.085, 10.164, 20.064], [9.051, 8.538, 23.7], [5.624, 5.063, 20.051], [5.868, 3.942, 18.016], [2.486, 7.5, 19.403], [7.023, 6.614, 19.513], [0.305, 2.147, 23.269], [2.055, 6.095, 23.642], [3.809, 3.619, 21.877], [2.055, 0.848, 23.642], [0.303, 0.9, 21.686], [5.582, 0.076, 15.963], [7.317, 1.059, 19.547], [7.302, 7.394, 23.276], [1.894, 5.026, 19.97], [1.798, 3.607, 18.203], [2.055, 9.982, 22.17], [6.029, 8.582, 16.276], [3.793, 5.9, 19.392], [5.34, 2.362, 16.797], [7.512, 0.005, 17.749], [1.942, 2.25, 19.755], [3.808, 3.63, 18.803], [3.813, 0.9, 21.688], [2.055, 8.538, 23.698], [3.93, 1.661, 19.724], [6.741, 4.32, 15.944], [7.302, 0.9, 21.689], [0.307, 3.62, 21.875], [5.552, 8.541, 23.704], [2.059, 4.734, 22.164], [9.055, 6.097, 23.644], [5.558, 3.294, 23.69], [6.861, 1.345, 16.41], [0.605, 9.084, 14.305], [0.477, 5.938, 15.415], [0.338, 10.227, 15.898], [1.154, 5.076, 11.404], [10.444, 1.293, 15.158], [9.033, 8.384, 13.819], [5.732, 6.832, 15.284], [8.966, 2.244, 20.013], [4.637, 4.564, 14.089], [6.615, 5.321, 14.578], [9.042, 3.575, 18.737], [3.732, 6.1, 15.592], [7.655, 2.51, 17.869], [5.178, 7.545, 19.634], [9.35, 2.241, 14.071], [8.432, 6.302, 14.707], [9.229, 9.247, 15.975], [0.777, 6.867, 11.43], [0.193, 7.466, 17.701], [9.07, 10.159, 19.894], [2.966, 7.79, 14.496], [3.985, 1.98, 14.33]]}, "structure_after_r2SCAN": {"cell_angstrom": [10.5, 10.5, 29.0], "elements": "O O Si O O O O O O Si Si O Si Si Si O O O Si O O O Si O O O Si Si O O Si O O O Si O Si O O Si O O O O O Si O Si O Si Si O O Si Si Si O O O O O Si O O O O Si Si O O O O Hf O O Hf Hf O O Hf O O O Hf O O O O O O O O O Hf O O O Hf Hf O O Hf O Hf O O Hf O Hf O Hf O O O Hf O Hf Hf O O O O O Hf Hf O Hf Hf Hf Hf O O O O O O Hf O O O O Hf O O Ti O O Ti O O Y O O O Ti Ti Y O O Ti O O Ti O O O O", "tags": "01111011100000101111101111100001011011100010001001100011011011101101010121122121111122211211222211222111122221212111122222112112111111221122222211111111111111111111111", "positions_angstrom": [[4.499, 5.243, 8.12], [2.003, 2.905, 9.871], [7.08, 6.002, 11.5], [6.912, 9.162, 14.019], [3.476, 9.65, 9.758], [5.368, 9.921, 7.95], [7.095, 4.787, 12.541], [9.208, 0.394, 10.028], [8.592, 6.324, 11.016], [0.792, 3.009, 8.771], [7.914, 2.068, 6.496], [8.447, 5.785, 8.63], [2.76, 0.124, 5.756], [0.438, 2.083, 5.986], [9.077, 6.892, 9.568], [2.792, 8.955, 5.342], [0.17, 5.038, 17.65], [0.184, 6.965, 9.531], [0.849, 6.158, 16.658], [7.703, 9.52, 11.698], [8.498, 8.409, 9.387], [0.823, 3.657, 5.601], [3.461, 9.092, 11.283], [5.968, 1.082, 9.959], [10.124, 8.759, 11.468], [7.819, 2.443, 11.118], [2.447, 4.033, 10.977], [3.788, 9.513, 8.143], [1.086, 4.467, 8.052], [6.609, 2.054, 5.491], [2.963, 7.455, 6.173], [5.014, 9.081, 11.816], [4.731, 3.863, 5.866], [6.024, 3.643, 9.612], [5.075, 4.951, 9.598], [4.02, 1.155, 5.337], [9.989, 5.644, 13.982], [9.825, 4.072, 13.777], [3.785, 4.798, 10.513], [8.201, 5.135, 7.173], [9.337, 1.757, 5.743], [6.716, 5.608, 6.604], [9.968, 1.671, 12.186], [8.079, 3.522, 7.2], [2.84, 0.066, 7.375], [6.01, 0.874, 8.366], [6.028, 6.09, 10.262], [5.057, 2.26, 6.024], [9.622, 5.495, 6.402], [9.264, 1.857, 10.728], [6.262, 2.497, 10.73], [3.342, 8.028, 7.65], [1.396, 0.926, 5.296], [5.08, 5.308, 6.591], [2.342, 9.267, 13.939], [6.433, 8.841, 12.506], [7.493, 1.018, 7.687], [2.821, 3.43, 12.428], [2.723, 9.925, 12.489], [1.676, 6.366, 6.19], [2.394, 5.731, 16.971], [4.291, 3.276, 13.143], [9.952, 2.874, 9.677], [4.261, 6.503, 5.793], [2.61, 7.693, 11.224], [6.704, 7.245, 12.468], [0.707, 5.04, 6.54], [8.934, 9.417, 10.593], [0.707, 1.94, 7.568], [10.552, 6.66, 12.86], [5.08, 1.998, 7.636], [5.324, 2.761, 11.982], [9.228, 4.802, 21.851], [5.599, 10.382, 19.723], [7.455, 7.907, 17.491], [3.976, 2.215, 22.956], [7.476, 2.216, 22.958], [2.569, 2.699, 16.363], [5.725, 6.164, 23.331], [3.973, 9.108, 18.815], [0.393, 10.316, 17.539], [4.506, 8.535, 16.935], [2.454, 10.333, 15.22], [9.181, 9.002, 17.835], [0.472, 8.938, 21.575], [9.229, 3.36, 23.38], [3.976, 8.938, 21.572], [6.004, 2.476, 19.318], [7.897, 1.779, 14.537], [3.98, 6.216, 21.372], [4.998, 5.714, 17.327], [0.195, 2.571, 17.884], [7.47, 8.936, 21.573], [9.221, 10.05, 21.858], [7.474, 6.218, 21.372], [9.222, 0.916, 23.33], [3.855, 0.557, 17.875], [0.43, 6.447, 19.355], [5.724, 10.054, 21.861], [7.481, 3.687, 21.564], [2.225, 3.357, 23.374], [0.557, 1.013, 19.251], [7.768, 5.044, 18.152], [3.842, 1.277, 15.874], [9.586, 4.933, 19.81], [0.476, 6.218, 21.371], [5.729, 4.804, 21.849], [5.725, 0.919, 23.337], [0.473, 7.461, 22.961], [9.171, 7.536, 19.354], [3.975, 7.462, 22.961], [2.246, 10.227, 19.759], [9.22, 8.606, 23.385], [5.792, 5.126, 19.747], [6.03, 4.011, 17.722], [2.646, 7.57, 19.086], [7.197, 6.666, 19.217], [0.474, 2.214, 22.954], [2.224, 6.162, 23.327], [3.978, 3.686, 21.562], [2.224, 0.915, 23.328], [0.472, 0.967, 21.371], [5.704, 0.158, 15.669], [7.458, 1.103, 19.228], [7.471, 7.462, 22.962], [2.067, 5.094, 19.677], [1.958, 3.672, 17.911], [2.224, 10.049, 21.856], [6.242, 8.705, 16.046], [3.96, 5.967, 19.105], [5.485, 2.429, 16.528], [7.598, 0.015, 17.428], [2.114, 2.315, 19.461], [3.972, 3.704, 18.514], [3.982, 0.967, 21.373], [2.224, 8.605, 23.383], [4.104, 1.753, 19.433], [6.908, 4.389, 15.661], [7.472, 0.968, 21.374], [0.476, 3.687, 21.56], [5.721, 8.608, 23.39], [2.228, 4.801, 21.849], [9.225, 6.164, 23.329], [5.727, 3.362, 23.376], [6.987, 1.427, 16.102], [0.708, 9.17, 14.083], [0.623, 5.888, 15.126], [0.438, 10.32, 15.667], [1.301, 5.152, 11.148], [10.548, 1.428, 15.016], [9.184, 8.453, 13.544], [5.924, 6.952, 15.069], [9.108, 2.307, 19.722], [4.715, 4.678, 13.918], [6.754, 5.431, 14.328], [9.202, 3.626, 18.454], [3.903, 6.259, 15.376], [7.834, 2.537, 17.541], [5.348, 7.612, 19.349], [9.486, 2.286, 13.833], [8.595, 6.372, 14.399], [9.343, 9.318, 15.714], [0.954, 6.934, 11.196], [0.339, 7.517, 17.361], [9.214, 10.229, 19.584], [3.083, 7.903, 14.262], [4.181, 2.022, 14.115]]}, "run_times": ["melt and quench of 2 cells with the learned potential PET-MAD, 64 runs (167 atoms): 3,027 to 7,310 s each on 4 vCPUs (AMD EPYC, Intel Xeon).", "r²SCAN relaxation, 128 runs (167 atoms): 113 to 884 s each on 16 vCPUs (AMD EPYC, Intel Xeon).", "HSE06 single point, 4 runs (167 atoms): 478 to 940 s each on 16 vCPUs (AMD EPYC, Intel Xeon)."]}